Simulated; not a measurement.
{"formula": "Sc5Pt2", "space_group": "Ibam", "property": "electric field gradients and quadrupole couplings", "method": {"name": "r²SCAN", "program": "dft", "known_error": "These runs use's own PAW data, which differ from the ground state's."}, "notes": ["The gradients are for atoms at rest. Vzz is the tensor's principal value of largest size. A coupling is the size of eQVzz/h, for the isotope's tabulated quadrupole moment Q (Stone, IAEA, INDC(NDS)-0833, 2021). A site's number counts its element's sites in the structure's order.", "Spin–orbit coupling is left out, which can move the gradients at and beside Pt. In our tests it moved some heavy elements' by next to nothing, and Bi's in Bi₂Se₃ by over half.", "We haven't compared a gradient at Pt with measurement, so the known error doesn't cover it."], "caution": "Some of these results are doubtful; see the notes after them.", "values": {"sites": {"Sc1": {"Vzz_1e21_V_per_m2": 1.62, "asymmetry": 0.19, "isotope": "45Sc", "quadrupole_coupling_size_MHz": 8.63, "highest_NQR_line_MHz": 1.84}, "Sc2": {"Vzz_1e21_V_per_m2": -1.21, "asymmetry": 0.72, "isotope": "45Sc", "quadrupole_coupling_size_MHz": 6.44, "highest_NQR_line_MHz": 1.3}, "Sc3": {"Vzz_1e21_V_per_m2": 2.75, "asymmetry": 0.47, "isotope": "45Sc", "quadrupole_coupling_size_MHz": 14.6, "highest_NQR_line_MHz": 3.06}, "Pt": {"Vzz_1e21_V_per_m2": 20.3, "asymmetry": 0.42, "Vzz_axis": "at 22° to its shortest bond (to Sc)"}}}, "structure": {"cell": {"a": 6.59, "b": 13.698, "c": 6.358}, "sites": [["Sc", "4a", 0, 0, 0.25], ["Sc", "8g", 0, 0.2302, 0.25], ["Sc", "8j", 0.148, 0.4132, 0], ["Pt", "8j", 0.247, 0.6243, 0]], "relaxed_in": "r²SCAN", "starting_structure": "a calculated one from the Alexandria database"}, "ground_state": {"method": "r²SCAN", "program": "dft", "energy_above_hull_meV_per_atom": 25, "magnetic_order": "none"}, "notes_on_the_results": {"notes": ["By Löwdin's projections in the DFT code, Pt's d orbitals hold 8.93 electrons, and dxy + dx²−y² − (dxz + dyz)/2 − dz² is +0.01, with z along the axis of Vzz. These counts move charge from anions to cations, so they compare only between sites with like neighbours, and to about 0.03 electron. A positive imbalance makes Vzz more positive, but uneven p orbitals, which aren't counted, often outweigh it.", "The gradient at Pt is what is left of large parts that cancel.", "At Sc1, Sc2 and Sc3, a coarser mesh of k-points may change the gradient by up to a quarter, or by 0.04 × 10²¹ V/m² where it is small."]}, "run_times": {"this_property": ["r²SCAN single point with electric field gradients (14 atoms, 720 k-points): 81 s on 4 vCPUs (Intel Xeon).", "r²SCAN single point with electric field gradients on a coarser k-mesh as a check (14 atoms, 320 k-points): 68 s on 4 vCPUs (Intel Xeon).", "r²SCAN single point (14 atoms, 320 k-points): 21 s on 16 vCPUs (AMD EPYC).", "Together these used 16 vCPU-minutes."]}}